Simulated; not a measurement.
{"material": "amorphous In₈₈Mg₁₂ oxide", "family": "amorphous oxide semiconductors", "design": {"base": "In", "second": "Mg", "second_percent": 12, "third": null, "third_percent": 0, "fourth": null, "fourth_percent": 0}, "nominal_atomic_percent": {"In": 36.07, "Mg": 4.92, "O": 59.02}, "method": "The learned potential PET-MAD-S 1.6 cooled 6 melts of about 100 atoms (starting temperature 3300 to 3500 K) at 73 to 230 K/ps, with its pressure corrected to DFT's, to 45% of their starting temperature, and then to 300 K in a few ps. r²SCAN+rVV10 then relaxed each glass's atoms and volume at 0 K. Springs kept the hot anions from pairing. So fast a quench leaves more disorder than a real glass has, and the composition may really crystallise or unmix. VASP then calculated the cells in r²SCAN+rVV10 at one k-point, without spin. A cell counts as relaxed if no force is over 0.15 eV/Å. A learned potential proposes how the ions follow a strain or a field, and directions in which it slides are pinned. That can leave one cell's modulus a fifth too high. The moduli are Voigt's averages, an upper bound. Neighbours are counted within 1.32 times the cation's usual distance to its three nearest anions, and their means are over the cations. The mean bond length averages each kind of bond's median. The formation energy is from the elements' crystals and molecules, whose runs had their own cutoff and k-meshes, with no correction. The electrons' responses are plain r²SCAN's. ε∞ is from our DFT code, by perturbation theory on a 3×3×3 mesh, with the cells as VASP had relaxed them. The ions' part of κ is VASP's, with Born charges from a finite field at one k-point. The spectrum is VASP's, of independent electrons on a 3×3×3 mesh, with the empty bands raised by HSE06's shift. Tauc's line is fitted where α is 30,000 to 200,000 per cm, and no gap is given where it ends well below the cells' lowest transitions. The index is at 633 nm, from our DFT code's ε∞, with that spectrum's dispersion.", "check_against_measurements": {"summary": "Against measurements on dense films and bulk glasses of oxides and oxynitrides, this method's mean error, and its root-mean-square error in a change, were: density 1% low and 5% (45 cases); Young's modulus 18% low and 21% (29 cases); index 1% high and 3% (34 cases); dielectric constant κ 3% low and 37% (76 cases); Tauc gap 13% low and 23% (31 cases, and 1 with no value). Over amorphous materials of all sorts, they were 1% high and 2% for 50 bond lengths, and 1% high and 13% for 53 coordination numbers. No formation energy or thermal conductivity was compared. Those cases had ε∞ from VASP's finite field at one k-point, so the index and κ with our DFT code's ε∞ haven't been compared with measurements.", "properties": {"density": {"bar": "met", "least_change_taken_as_resolved": "12%"}, "Young's modulus": {"bar": "missed, with an error in a change of 21% (23% among films), against a bar of 11% and 64% for predicting no change", "least_change_taken_as_resolved": "26%"}, "refractive index": {"bar": "missed, with an error in a change of 4.1% among films, against a bar of 3.5% and 19% for predicting no change", "least_change_taken_as_resolved": "7%"}, "dielectric constant κ": {"bar": "missed, with an error in a change of 37% (45% among films), against a bar of 15% and 90% for predicting no change", "least_change_taken_as_resolved": "57%"}, "mean bond length": {"bar": "missed, with an error in a change of 2.7% among films, against a bar of 2% and 22% for predicting no change", "least_change_taken_as_resolved": "4%"}, "mean coordination number": {"bar": "missed, with an error in a change of 13% (15% among films), against a bar of 10% and 69% for predicting no change", "least_change_taken_as_resolved": "17%"}}}, "density_g_per_cm3": {"mean": 6.601, "standard_error": 0.015, "cells": 6}, "youngs_modulus_gpa": {"mean": 115.857, "standard_error": 2.775, "cells": 6}, "refractive_index": {"mean": 2.172, "standard_error": 0.006, "cells": 4}, "static_dielectric_constant": {"mean": 15.894, "standard_error": 0.393, "cells": 4}, "mean_coordination": {"mean": 5.545, "standard_error": 0.029, "cells": 6}, "mean_bond_length_angstrom": {"mean": 2.151, "standard_error": 0.003, "cells": 6}, "formation_energy_ev_per_atom": {"mean": -1.891, "standard_error": 0.006, "cells": 6}, "reuss_lower_bound_on_youngs_modulus_gpa": 109.259, "neighbours": {"In": {"O": {"number": 5.588, "median_distance_angstrom": 2.162}}, "Mg": {"O": {"number": 5.233, "median_distance_angstrom": 2.061}}, "O": {"In": {"number": 3.41, "median_distance_angstrom": 2.162}, "Mg": {"number": 0.444, "median_distance_angstrom": 2.061}}}, "notes_on_the_results": {"remarks": ["3 of the 6 melts showed Bragg peaks at first, and ended amorphous only when cooled again, faster.", "HSE06's highest filled and lowest empty levels at Γ, which may be a defect's, lie 2.29, 2.24, 2.16, 2.12 eV apart in the cells. It puts the six levels on each side of the gap 1.06 eV further apart, on average, than r²SCAN does.", "No Tauc gap is given, since the fitted line ends below the cells' lowest transitions.", "The cells' own indices are 2.159, 2.173, 2.170, 2.187, and those cells' mean density is 6.587 g/cm³."]}, "run_times": ["r²SCAN response to a field in our DFT code, 4 runs (100 atoms): 27 to 31 s each on one H100."]}